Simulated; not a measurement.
{"formula": "Cs2Rb3UO6", "space_group": "C2/m", "property": "relaxed structure and formation energy", "method": {"name": "r²SCAN", "program": "dft", "known_error": "On compounds of Pa to Cm in our tests, with or without rVV10, it missed over 50 measured formation enthalpies by 0.07 to 0.08 eV per atom and 147 volumes by 2.2% on average. Its competing phases and elements may have used any of our builds. Put on one zero, their energies agreed within 0.13 meV per atom in nine of ten, but about one magnetic run in fifty ended in another state."}, "notes": ["A learned potential took the relaxation's first steps, and DFT finished it. No distortion of lower symmetry was looked for, except any that an order of spins or orbitals brings, so the crystal may be unstable against one.", "The values with spin–orbit coupling rest on a further run, with no atom moved and the spins started along c. All the others leave it out. With Pa to Cm we haven't tested the coupling's effect on the formation energy against measurement, and it can differ much between functionals and between programs.", "The hull is built from a list of measured and predicted phases of these elements, in the same method. Most of those were relaxed by a learned potential and then loosely by DFT, which in a few left the potential's cell as it was.", "In our tests the cohesive energies of Th to Cm missed by up to 1 eV per atom.", "A label such as Rb1 counts that element's sites, in the structure's order.", "The formation energy is relative to bcc Cs, bcc Rb, α-U and O₂ molecules.", "Our list of phases has no other structure of this formula, so none was compared.", "Uranium has no stable isotope, so this crystal is radioactive.", "Its two gaps alone don't show whether spin–orbit coupling has inverted the bands.", "By the formula's charges, its anions' p bands have holes, which r²SCAN tends to spread too far. A real crystal would probably trap those, on single anions or between two, and so have a wider gap.", "r²SCAN can choose the wrong magnetic order, or give one to a crystal that really has none."], "caution": "Some of these results are doubtful; see the notes after them.", "structure": {"cell": {"a": 7.066, "b": 12.145, "c": 6.731, "beta": 111.17}, "sites": [["Cs", "4g", 0, 0.1669, 0], ["Rb", "2c", 0, 0, 0.5], ["Rb", "4h", 0, 0.3391, 0.5], ["U", "2b", 0, 0.5, 0], ["O", "4i", 0.3307, 0, 0.1939], ["O", "8j", 0.1836, 0.3822, 0.201]], "relaxed_in": "r²SCAN", "before_relaxation": {"source": "a calculated one from the Alexandria database", "space_group": "C2/m", "cell": {"a": 7.145, "b": 12.365, "c": 6.798, "beta": 111.29}, "sites": [["Cs", "4g", 0, 0.1678, 0], ["Rb", "2c", 0, 0, 0.5], ["Rb", "4h", 0, 0.3437, 0.5], ["U", "2b", 0, 0.5, 0], ["O", "4i", 0.3268, 0, 0.1889], ["O", "8j", 0.1833, 0.3823, 0.1989]]}}, "values": {"formation_energy_eV_per_atom": -2.142, "energy_above_hull_meV_per_atom": 57, "cohesive_energy_eV_per_atom": 4.32, "band_gap_eV": 0.11, "gap_is_direct": false, "least_direct_gap_eV": 0.15, "density_g_per_cm3": 5.28, "volume_Å3_per_atom": 22.44, "magnetic_order": "ferromagnetic", "kind_of_order_is_decided_in_this_method": false, "net_moment_μB_per_formula_unit": 1.0, "formation_energy_with_spin_orbit_eV_per_atom": -2.184, "band_gap_with_spin_orbit_eV": 0.09, "dimensions_of_bonding": 3, "is_polar": false, "nearest_neighbours_Å": {"U–O": 2.06, "Rb–O": 2.78, "Cs–O": 3.01}, "neighbours": {"Cs": "6 O (4 at 3.01 and 2 at 3.06 Å)", "Rb1": "6 O (4 at 2.80 and 2 at 3.63 Å)", "Rb2": "6 O (2 at 2.78, 2 at 2.81 and 2 at 3.61 Å)", "U": "6 O (2 at 2.06 and 4 at 2.07 Å) [UO₆ octahedron]", "O1": "1 U at 2.06 Å, 3 Rb (2 at 2.78 and 1 at 3.63 Å) and 2 Cs at 3.01 Å", "O2": "1 U at 2.07 Å, 3 Rb (1 at 2.80, 1 at 2.81 and 1 at 3.61 Å) and 2 Cs at 3.01 and 3.06 Å"}, "shortest_distances_of_other_pairs_Å": {"Rb–U": 3.89, "Cs–Rb": 3.9, "Rb–Rb": 3.91}, "lowest_mixture_of_other_formulas": [{"formula": "Rb4UO5", "space_group": "P-1", "share_of_atoms": 0.625, "formation_energy_eV_per_atom": -2.408, "structure_is_by_analogy": true}, {"formula": "Cs4UO5", "space_group": "I4/m", "share_of_atoms": 0.208, "formation_energy_eV_per_atom": -2.414, "structure_is_from": "our own calculations"}, {"formula": "Cs2O2", "space_group": "Immm", "share_of_atoms": 0.167, "formation_energy_eV_per_atom": -1.144, "structure_is_from": "the Materials Project"}], "energy_above_that_mixture_meV_per_atom": 57}, "notes_on_the_results": {"notes": ["The magnetic order is undecided, since a rougher run with opposed spins, which are slight within the atomic spheres, ended near or below parallel spins and wasn't followed up.", "The band gap is indirect, from a point near k = (0, 0.75, 0) to a point near k = (0.67, 0, −0.07). Both edges of the gap belong to the minority spin. The least direct gap within one spin lies at a point near k = (0.22, 1, 0.02). Here k is in the reciprocal axes of the conventional cell."]}, "run_times": {"relaxation_and_ground_state": ["The learned potential PET-OMat, first guess at the structure, which DFT may not use (12 atoms): 6 s on 4 vCPUs (AMD EPYC).", "r²SCAN single point, 6 runs (12 atoms): from 20 s (80 k-points, light settings) to 34 s (80 k-points, spin-polarised, light settings) on 4 vCPUs (Intel Xeon), summing to 2.6 min.", "r²SCAN single point, 9 runs: from 10 s (24 atoms, 40 k-points, spin-polarised, light settings) to 24 s (24 atoms, 50 k-points, spin-polarised, light settings) on 16 vCPUs, summing to 2.2 min.", "r²SCAN relaxation, 3 runs (12 atoms): from 14 s (135 k-points, 2 steps) to 2.1 min (135 k-points, spin-polarised, 7 steps) on 16 vCPUs (Intel Xeon), summing to 2.8 min.", "r²SCAN single point with band energies, 4 runs (12 atoms, spin-polarised): from 12 s (48 k-points, bands at 20 k-points) to 34 s (135 k-points, bands at 154 k-points) on 16 vCPUs (Intel Xeon), summing to 1.7 min.", "r²SCAN+SOC single point with band energies, 2 runs (12 atoms, 48 k-points): 29 s (with a search for the band edges over many further k-points) and 46 s (bands at 20 k-points) on 16 vCPUs (Intel Xeon).", "Together these used 2.3 vCPU-hours."]}}